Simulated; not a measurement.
{"formula": "PbS", "space_group": "Fm-3m", "property": "relaxed structure and ground state", "method": {"name": "rVV10", "program": "VASP 6.6.1", "in_general": "The crystal is relaxed with density functional theory in VASP, a plane-wave PAW code, using rVV10, a nonlocal van der Waals functional, with spin. DFT starts from a learned potential's guess (PET-MAD or PET-OMat) where that lies near the starting structure, and from the starting structure too where the guess goes far. A few collinear magnetic orders are tried wherever a moment survives, and the relaxation keeps the starting symmetry unless such an order lowers it. All this is at 0 K, for perfectly ordered crystals, without zero-point energy, spin–orbit coupling or a Hubbard U. VASP gives the energies, forces and stresses, and our own optimiser moves the atoms and the cell, with the stress corrected for the finite cutoff.", "caveats": ["Spin–orbit coupling, which is left out, may narrow or close this gap. In our tests on 186 insulators with lead, pooled over methods from PBE and r²SCAN to hybrids and G₀W₀, it took 0.3 eV off the gap in the median, and up to 1.4."]}, "structure": {"cell": {"a": 6.032}, "sites": [["Pb", "4a", 0, 0, 0], ["S", "4b", 0.5, 0.5, 0.5]], "relaxed_in": "rVV10", "starting_structure": "a measured one from the Crystallography Open Database", "before_relaxation": {"space_group": "Fm-3m", "cell": {"a": 5.93}, "sites": [["Pb", "4a", 0, 0, 0], ["S", "4b", 0.5, 0.5, 0.5]]}}, "values": {"volume_Å3_per_atom": 27.43, "density_g_per_cm3": 7.24, "formation_energy_eV_per_atom": -0.624, "band_gap_eV": 0.45, "least_direct_gap_eV": 0.45, "magnetic_order": "none"}, "measured": ["Measured at 250 K: a = 5.930 Å (Noda et al., Acta Crystallographica C, 1987; COD 9013402). The relaxed volume is 5.2% larger."], "notes_on_the_results": {"notes": ["Relaxed PbS: space group Fm-3m, 2 atoms in the primitive cell, 27.43 Å³ per atom, 7.24 g/cm³", "Neighbours: Pb has 6 S at 3.02 Å [PbS₆ octahedron]. S has 6 Pb at 3.02 Å.", "Formation energy: −0.624 eV per atom, from fcc Pb (space group Fm-3m) and orthorhombic S₈ (space group Fddd).", "Magnetism: no moments survive from a start with parallel spins.", "Band gap (rVV10): 0.45 eV, direct, at L. Spin–orbit coupling, which is left out, may narrow or close this gap. In our tests on 186 insulators with lead, pooled over methods from PBE and r²SCAN to hybrids and G₀W₀, it took 0.3 eV off the gap in the median, and up to 1.4."]}, "run_times": {"this_calculation": ["VASP, rVV10 single point (2 atoms, 5×5×5 k-mesh, spin-polarised, light settings): 11 s on 16 vCPUs (AMD EPYC).", "The learned potential PET-OMat, finite-difference Hessian to precondition DFT's relaxation, 2 runs (2 atoms): 9 s each on 4 vCPUs (AMD EPYC).", "VASP, rVV10 relaxation, 2 runs (2 atoms, 3 steps): 28 s (7×7×7 k-mesh) and 34 s (5×5×5 k-mesh) on 16 vCPUs (AMD EPYC).", "VASP, rVV10 single point with band energies (2 atoms, 7×7×7 k-mesh, bands at 101 k-points): 25 s on 16 vCPUs (AMD EPYC).", "Together these used 27 vCPU-minutes."]}}